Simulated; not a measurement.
{"formula": "La3ScIn2", "space_group": "Cmmm", "property": "magnetic ordering temperature, exchange couplings and magnons", "method": {"name": "r²SCAN linear response, with a classical Monte Carlo", "program": "The DFT code and UppASD 6.0.2"}, "notes": ["The spins are turned slightly, with all the electrons free to relax, and the energy is mapped on E = −Σ J e·e over pairs of unit vectors, so a positive J favours parallel spins.", "The Curie–Weiss temperature is much rougher than an ordering temperature, and can have the wrong sign where couplings compete.", "A coupling's neighbours are the number of such pairs that an atom of its first site has, on average."], "caution": "Some of these results are doubtful; see the notes after them.", "values": {"neel_temperature_K": 35, "mean_field_temperature_K": 42, "curie_weiss_temperature_K": 2.0, "model_keeps_the_order": true, "magnon_bandwidth_meV": 34, "mean_spins_with_what_they_induce_μB": {"Sc": 0.84}, "chief_couplings": [{"pair": "Sc–Sc", "distance_Å": 4.58, "neighbours": 2, "spins": "opposed", "J_meV": -0.54}, {"pair": "Sc–Sc", "distance_Å": 5.04, "neighbours": 2, "spins": "parallel", "J_meV": 0.18}, {"pair": "Sc–Sc", "distance_Å": 6.81, "neighbours": 4, "spins": "opposed", "J_meV": -1.01}, {"pair": "Sc–Sc", "distance_Å": 8.38, "neighbours": 4, "spins": "parallel", "J_meV": 0.31}, {"pair": "Sc–Sc", "distance_Å": 9.16, "neighbours": 2, "spins": "parallel", "J_meV": 1.1}, {"pair": "Sc–Sc", "distance_Å": 9.55, "neighbours": 8, "spins": "opposed", "J_meV": 0.14}, {"pair": "Sc–Sc", "distance_Å": 13.62, "neighbours": 4, "spins": "parallel", "J_meV": 0.23}]}, "structure": {"cell": {"a": 5.04, "b": 15.984, "c": 4.58}, "sites": [["La", "2a", 0, 0, 0], ["La", "4i", 0, 0.3199, 0], ["Sc", "2c", 0.5, 0, 0.5], ["In", "4j", 0, 0.1462, 0.5]], "relaxed_in": "r²SCAN", "starting_structure": "a calculated one from the Alexandria database"}, "ground_state": {"method": "r²SCAN", "program": "dft", "energy_above_hull_meV_per_atom": 71, "magnetic_order": "antiferromagnetic"}, "notes_on_the_results": {"notes": ["In this calculation it is a metal.", "All of one atom's couplings add up to: Sc +10.9 meV. In such a sum each counts as positive where it favours this order. The model fades them out between 12 and 24 Å, and each sum is of the faded ones, though the chief couplings are given whole. Couplings that aren't listed change these sums markedly. In the model, parallel spins lie 5.2 meV per spin above this order, with the structure held.", "In the model this order is stable against every small turn, so no spiral, canting or other order lies lower.", "Moments this small change their size as they turn, which the model leaves out, so the temperatures may be wrong by a factor of two or more.", "The magnons are from linear spin-wave theory without anisotropy, and long waves travel at 19 km/s in the fastest direction. The long waves' speed in the slowest direction couldn't be settled. But the long waves depend too much on distant couplings for that to be given as a value. The higher magnons would be broadened by the electrons' spin flips. The model holds these small moments at a fixed size, so its magnons may be far off.", "The response is on a k-mesh of 300 points, with a smearing of 0.1 eV.", "A metal's distant couplings converge slowly. In our test on 142 metals of up to 16 atoms, by the force theorem, a k-mesh 1.5 times as fine, with the couplings faded out by 36 Å, changed the mean-field temperature by a median 1%. It changed those stiffnesses and magnon speeds that we would give as values by a median 3%, and one in ten by over 14%, and it reversed the order's stability against small turns in 9 of the metals.", "The remaining notes are on the crystal's structure and ground state.", "DFT often gives a metal weak moments that the real one lacks, so this one's may not be real."]}, "run_times": {"this_property": ["r²SCAN single point (12 atoms, 48 k-points, spin-polarised, light settings): 28 s on 4 vCPUs (AMD EPYC).", "r²SCAN single point with exchange couplings (12 atoms, 300 k-points, spin-polarised): 38 min on 16 vCPUs (Intel Xeon).", "UppASD, classical Heisenberg Monte Carlo temperature scan with the model's ground state and spin waves (2 spins and 304 couplings per cell, supercells of some thousands of spins): 4.1 min on 2 vCPUs (AMD EPYC).", "Together these used 10 vCPU-hours."]}}